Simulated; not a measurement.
{"series": "A molecule breaks one of a surface atom's bonds (the etchant: H₂O; the proton's relay: none; the atom's end groups: (CF₃); the atom's bonds to the solid: 3; the kind of bond: an end group's)", "what_changes": "the surface and its site", "about": "These values are gathered from the members' own records, and the series may have further members that aren't given here. A pair of members is compared in the methods that have both. The methods disagree on it if two put it in opposite orders, each by more than any stated margin, and it's otherwise too close to tell if one is within that margin. Signs are counted likewise. A percentage is null where the mean size is within the margin. Agreement between methods doesn't show that they're right.", "quantities": [{"quantity": "the adsorption energy, in eV", "methods_and_checks": [{"for": ["α-cristobalite SiO₂(101) with 4.9 single silanols per nm²; site 1; (*O)₃Si(CF₃); bond to CF₃"], "about": "Plane-wave PAW DFT on slabs in VASP 6.6.1, with no zero-point terms. A learned potential proposed the structures, r²SCAN+rVV10 converged them, and any other method is a single point on those. Where 17 saddles from the same search were set against experiments, mostly for small molecules on silicon and metals, r²SCAN+rVV10's energy from the gas was off by 0.38 eV on average (70% of their mean size), and too low in 16. Against seven measured activation energies of eliminations from silanes, halodisilanes and germanes in the gas, r²SCAN+rVV10 with zero-point terms was off by 0.18 eV on average (8%), and missed our mark on the changes between like reactions (0.28 eV off, or about 100% of their mean size). On those molecules ωB97M-V (7%) and CCSD(T) (5%) met our marks. The highest step of one atom's removal didn't predict the measured activation energies of eight whole etches of Si and SiO₂, and missed our mark. Three of those, all by halogens or their atoms, had a stage for which no path to a stable product was found, and the other five were off by 0.8 eV on average (about 80%). These checks, and any counts of repeated searches, are from calculations in our DFT code, another code. The quickest 26 of 28 steps that were searched afresh in both codes had the same sort of outcome, though in one a search found only a part of the path. Their r²SCAN+rVV10 barriers and other energies differed by a mean 0.018 eV (under 2%), and by at most 0.05 eV but for two reaction energies (0.13 and 0.28 eV), whose searches probably found different products. The other 2 weren't compared. RPBE has no dispersion term, so can put a state that dispersion binds, as it does a large adsorbed molecule, far too high. The methods' agreement is therefore also counted without it. A value “on a cluster” is a hybrid's on the slab, corrected to the named method on a cluster that is cut from it, and so isn't independent of that hybrid's."}, {"for": ["β-Si₃N₄(0001) with 6.0 NH₂ and 6.0 NH per nm²; site 1; (*N)₂(*NH)Si(CF₃); bond to CF₃"], "about": "Plane-wave PAW DFT on slabs in VASP 6.6.1, with no zero-point terms. A learned potential proposed the structures, r²SCAN+rVV10 converged them, and any other method is a single point on those. Where 17 saddles from the same search were set against experiments, mostly for small molecules on silicon and metals, r²SCAN+rVV10's energy from the gas was off by 0.38 eV on average (70% of their mean size), and too low in 16. Against seven measured activation energies of eliminations from silanes, halodisilanes and germanes in the gas, r²SCAN+rVV10 with zero-point terms was off by 0.18 eV on average (8%), and missed our mark on the changes between like reactions (0.28 eV off, or about 100% of their mean size). On those molecules ωB97M-V (7%) and CCSD(T) (5%) met our marks. The highest step of one atom's removal didn't predict the measured activation energies of eight whole etches of Si and SiO₂, and missed our mark. Three of those, all by halogens or their atoms, had a stage for which no path to a stable product was found, and the other five were off by 0.8 eV on average (about 80%). These checks, and any counts of repeated searches, are from calculations in our DFT code, another code. The quickest 26 of 28 steps that were searched afresh in both codes had the same sort of outcome, though in one a search found only a part of the path. Their r²SCAN+rVV10 barriers and other energies differed by a mean 0.018 eV (under 2%), and by at most 0.05 eV but for two reaction energies (0.13 and 0.28 eV), whose searches probably found different products. The other 2 weren't compared. RPBE has no dispersion term, so can put a state that dispersion binds, as it does a large adsorbed molecule, far too high. The methods' agreement is therefore also counted without it."}], "members": [{"member": "α-cristobalite SiO₂(101) with 4.9 single silanols per nm²; site 1; (*O)₃Si(CF₃); bond to CF₃", "note": "Its own record lists a doubt.", "r²SCAN+rVV10": -0.78, "HSE06-D3(BJ)": -0.77, "rev-vdW-DF2": -0.72, "RPBE": -0.42}, {"member": "β-Si₃N₄(0001) with 6.0 NH₂ and 6.0 NH per nm²; site 1; (*N)₂(*NH)Si(CF₃); bond to CF₃", "note": "Its own record lists a doubt.", "r²SCAN+rVV10": -0.54, "HSE06-D3(BJ)": -0.47, "rev-vdW-DF2": -0.45, "RPBE": -0.04}], "agreement": {"margin": 0.03, "all methods but RPBE": {"on_each_member's_sign": {"agree": 2, "disagree": 0}, "on_each_pair's_order": {"agree": 1, "disagree": 0}}, "all methods": {"on_each_member's_sign": {"agree": 2, "disagree": 0}, "on_each_pair's_order": {"agree": 1, "disagree": 0}}, "HSE06-D3(BJ) against r²SCAN+rVV10": {"on_each_member's_sign": {"agree": 2, "disagree": 0}, "on_each_pair's_order": {"agree": 1, "disagree": 0}, "mean_difference": 0.04, "mean_absolute_difference_as_percent_of_the_mean_size": 6.1, "mean_absolute_difference_in_changes_between_members_as_percent_of_their_mean_size": 25.0}, "rev-vdW-DF2 against r²SCAN+rVV10": {"on_each_member's_sign": {"agree": 2, "disagree": 0}, "on_each_pair's_order": {"agree": 1, "disagree": 0}, "mean_difference": 0.075, "mean_absolute_difference_as_percent_of_the_mean_size": 11.4, "mean_absolute_difference_in_changes_between_members_as_percent_of_their_mean_size": 12.5}, "RPBE against r²SCAN+rVV10": {"on_each_member's_sign": {"agree": 2, "disagree": 0}, "on_each_pair's_order": {"agree": 1, "disagree": 0}, "mean_difference": 0.43, "mean_absolute_difference_as_percent_of_the_mean_size": 65.2, "mean_absolute_difference_in_changes_between_members_as_percent_of_their_mean_size": 58.3}}}, {"quantity": "the reaction energy, in eV", "methods_and_checks": [{"for": ["α-cristobalite SiO₂(101) with 4.9 single silanols per nm²; site 1; (*O)₃Si(CF₃); bond to CF₃"], "about": "Plane-wave PAW DFT on slabs in VASP 6.6.1, with no zero-point terms. A learned potential proposed the structures, r²SCAN+rVV10 converged them, and any other method is a single point on those. Where 17 saddles from the same search were set against experiments, mostly for small molecules on silicon and metals, r²SCAN+rVV10's energy from the gas was off by 0.38 eV on average (70% of their mean size), and too low in 16. Against seven measured activation energies of eliminations from silanes, halodisilanes and germanes in the gas, r²SCAN+rVV10 with zero-point terms was off by 0.18 eV on average (8%), and missed our mark on the changes between like reactions (0.28 eV off, or about 100% of their mean size). On those molecules ωB97M-V (7%) and CCSD(T) (5%) met our marks. The highest step of one atom's removal didn't predict the measured activation energies of eight whole etches of Si and SiO₂, and missed our mark. Three of those, all by halogens or their atoms, had a stage for which no path to a stable product was found, and the other five were off by 0.8 eV on average (about 80%). These checks, and any counts of repeated searches, are from calculations in our DFT code, another code. The quickest 26 of 28 steps that were searched afresh in both codes had the same sort of outcome, though in one a search found only a part of the path. Their r²SCAN+rVV10 barriers and other energies differed by a mean 0.018 eV (under 2%), and by at most 0.05 eV but for two reaction energies (0.13 and 0.28 eV), whose searches probably found different products. The other 2 weren't compared. RPBE has no dispersion term, so can put a state that dispersion binds, as it does a large adsorbed molecule, far too high. The methods' agreement is therefore also counted without it. A value “on a cluster” is a hybrid's on the slab, corrected to the named method on a cluster that is cut from it, and so isn't independent of that hybrid's."}, {"for": ["β-Si₃N₄(0001) with 6.0 NH₂ and 6.0 NH per nm²; site 1; (*N)₂(*NH)Si(CF₃); bond to CF₃"], "about": "Plane-wave PAW DFT on slabs in VASP 6.6.1, with no zero-point terms. A learned potential proposed the structures, r²SCAN+rVV10 converged them, and any other method is a single point on those. Where 17 saddles from the same search were set against experiments, mostly for small molecules on silicon and metals, r²SCAN+rVV10's energy from the gas was off by 0.38 eV on average (70% of their mean size), and too low in 16. Against seven measured activation energies of eliminations from silanes, halodisilanes and germanes in the gas, r²SCAN+rVV10 with zero-point terms was off by 0.18 eV on average (8%), and missed our mark on the changes between like reactions (0.28 eV off, or about 100% of their mean size). On those molecules ωB97M-V (7%) and CCSD(T) (5%) met our marks. The highest step of one atom's removal didn't predict the measured activation energies of eight whole etches of Si and SiO₂, and missed our mark. Three of those, all by halogens or their atoms, had a stage for which no path to a stable product was found, and the other five were off by 0.8 eV on average (about 80%). These checks, and any counts of repeated searches, are from calculations in our DFT code, another code. The quickest 26 of 28 steps that were searched afresh in both codes had the same sort of outcome, though in one a search found only a part of the path. Their r²SCAN+rVV10 barriers and other energies differed by a mean 0.018 eV (under 2%), and by at most 0.05 eV but for two reaction energies (0.13 and 0.28 eV), whose searches probably found different products. The other 2 weren't compared. RPBE has no dispersion term, so can put a state that dispersion binds, as it does a large adsorbed molecule, far too high. The methods' agreement is therefore also counted without it."}], "members": [{"member": "α-cristobalite SiO₂(101) with 4.9 single silanols per nm²; site 1; (*O)₃Si(CF₃); bond to CF₃", "note": "Its own record lists a doubt.", "r²SCAN+rVV10": -1.5, "CCSD(T) on a cluster": -1.58, "HSE06-D3(BJ)": -1.5, "rev-vdW-DF2": -1.41, "RPBE": -1.53, "ωB97M-V on a cluster": -1.51}, {"member": "β-Si₃N₄(0001) with 6.0 NH₂ and 6.0 NH per nm²; site 1; (*N)₂(*NH)Si(CF₃); bond to CF₃", "note": "Its own record lists a doubt.", "r²SCAN+rVV10": -1.47, "HSE06-D3(BJ)": -1.56, "rev-vdW-DF2": -1.42, "RPBE": -1.67}], "agreement": {"margin": 0.03, "all methods but CCSD(T) on a cluster and RPBE and ωB97M-V on a cluster": {"on_each_member's_sign": {"agree": 2, "disagree": 0}, "on_each_pair's_order": {"agree": 0, "disagree": 0, "too_close_to_tell": 1}}, "all methods": {"on_each_member's_sign": {"agree": 2, "disagree": 0}, "on_each_pair's_order": {"agree": 0, "disagree": 0, "too_close_to_tell": 1}}, "HSE06-D3(BJ) against r²SCAN+rVV10": {"on_each_member's_sign": {"agree": 2, "disagree": 0}, "on_each_pair's_order": {"agree": 0, "disagree": 0, "too_close_to_tell": 1}, "mean_difference": -0.045, "mean_absolute_difference_as_percent_of_the_mean_size": 3.0, "mean_absolute_difference_in_changes_between_members_as_percent_of_their_mean_size": 300.0}, "rev-vdW-DF2 against r²SCAN+rVV10": {"on_each_member's_sign": {"agree": 2, "disagree": 0}, "on_each_pair's_order": {"agree": 0, "disagree": 0, "too_close_to_tell": 1}, "mean_difference": 0.07, "mean_absolute_difference_as_percent_of_the_mean_size": 4.7, "mean_absolute_difference_in_changes_between_members_as_percent_of_their_mean_size": 133.3}, "RPBE against r²SCAN+rVV10": {"on_each_member's_sign": {"agree": 2, "disagree": 0}, "on_each_pair's_order": {"agree": 0, "disagree": 0, "too_close_to_tell": 1}, "mean_difference": -0.115, "mean_absolute_difference_as_percent_of_the_mean_size": 7.7, "mean_absolute_difference_in_changes_between_members_as_percent_of_their_mean_size": 566.7}}}]}